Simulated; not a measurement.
{"molecule": "TaH2Cl2", "what": "The cross section and rate for the ionisation of dichlorodihydridotantalum by electrons, with its polarisability, in the gas", "formula": "H2Cl2Ta", "about": "Each species is calculated as one molecule in vacuum, in its lowest form found. Molecules are chosen to fill series, and some have never been made.", "series": ["The ions of MH2Cl2, in the gas", "The ions of TaCl2X2, in the gas", "The ions of TaHₙCl2, in the gas", "The ions of TaH₄₋ₙClₙ, in the gas", "The ions of TaH2Clₙ, in the gas"], "method": {"structure": "The lowest form found of the neutral, a doublet, from starts that the learned potential OrbMol-v2 proposed. It was relaxed in ωB97X-D3(BJ), in PySCF.", "cross_section": "The binary-encounter-Bethe (BEB) model of Kim and Rudd (Phys. Rev. A 50, 3954), a formula with no fitted constant, on the binding and kinetic energies of Hartree–Fock orbitals from PySCF 2.15.1. Those are in def2-TZVP. The level with the largest share (98%) of the orbital that ωB97X-D3(BJ)'s ion lacks is moved to ωB97M-V's vertical ionisation energy, as is any that lies above that, and the others keep Hartree–Fock's energies, which are often too deep. The rates depend strongly on those levels, so they're rougher than the peak. It's the total over all the ions that a collision gives, but leaves out excitation followed by autoionisation. Orbitals of like energies are listed together. Atoms beyond Ne have that basis uncontracted, and SBKJC core potentials, after Huo and Kim (Chem. Phys. Lett. 319, 576). Ionisation from those cores is left out.", "on_G₀W₀'s_levels": "The same sum, on ωB97X-D3(BJ)'s orbitals in that basis, with their binding energies from PySCF's G₀W₀ (density-fitted, by analytic continuation), and with no level moved. Each estimates a band of the photoelectron spectrum, without spin–orbit coupling, though beyond about 20 eV a real band often breaks up into satellites. Levels that DFT puts deeper than 40 eV only keep DFT's energies, and are marked so. A level's make-up is Löwdin's, in the free atoms' orbitals. Each spin has levels of its own, which only roughly stand for the ion's multiplets.", "dipole_and_polarisability": "ωB97M-V without its VV10 term, in PySCF, with all electrons in x2c-TZVPPall and diffuse functions. The polarisability is the electronic part alone, from the dipole in small static fields."}, "checks_against_measurements": ["On 1 measured peak cross section of a transition metal's compound, BEB on Hartree–Fock's levels is off by 0.30 Å² (2.0%), but that is too few to judge. BEB on G₀W₀'s levels is off by 9.7%.", "The rates, and the cross sections away from the peak, aren't checked.", "On 23 measured first photoelectron bands of transition metals' compounds (mostly closed shells), G₀W₀ is off by a mean of 0.25 eV (2.6%) and at most 0.7 eV, which passes the limit of 5% that was set beforehand. Their deeper levels aren't checked.", "On 16 measured polarisabilities (of hydrides, halides, three metallocenes and OsO4), ωB97M-V is off by a mean of 0.31 Å³ (3.6%), which passes the limit of 6% that was set beforehand, as do its trends. It had no case like this one, so this counts as unchecked."], "vertical_ionisation_energy_eV": {"ωB97M-V": 8.03, "PBE0-D3(BJ)": 7.96, "r²SCAN-D4": 7.9, "B2GP-PLYP-D3(BJ)": 7.88, "CCSD(T)": 7.92}, "Hartree–Fock_orbitals_[binding_eV,kinetic_eV,electrons]": [[9.8, 39.7, 1, "moved to the ionisation energy"], [12.5, 21.8, 2], [13.0, 18.4, 1], [13.3, 19.9, 1], [13.5, 22.7, 5], [13.8, 22.5, 3], [14.5, 26.5, 2], [15.6, 24.2, 2], [29.9, 15.8, 4], [49.7, 46.8, 2], [51.5, 46.1, 4], [89.8, 35.9, 2]], "BEB_cross_section_Å²": {"10 eV": 0.195, "12 eV": 0.382, "15 eV": 1.45, "20 eV": 4.43, "30 eV": 8.1, "50 eV": 10.8, "70 eV": 11.2, "100 eV": 10.8, "200 eV": 8.39, "500 eV": 4.84, "1000 eV": 2.92}, "its_peak": {"eV": 70, "Å²": 11.2}, "BEB_rate_coefficient_for_Maxwellian_electrons_m³_per_s": {"kT = 2 eV": {"value": 3e-16, "with_the_methods'_highest_and_lowest_ionisation_energies": [3e-16, 3.2e-16]}, "kT = 3 eV": {"value": 2.3e-15, "with_the_methods'_highest_and_lowest_ionisation_energies": [2.3e-15, 2.4e-15]}, "kT = 5 eV": {"value": 1.5e-14, "with_the_methods'_highest_and_lowest_ionisation_energies": [1.5e-14, 1.6e-14]}, "kT = 10 eV": {"value": 8.1e-14, "with_the_methods'_highest_and_lowest_ionisation_energies": [8.1e-14, 8.1e-14]}}, "on_G₀W₀'s_levels": {"G₀W₀_levels_[binding_eV,kinetic_eV,electrons,make-up]": [[7.8, 38.6, 1, "89% Ta 5d"], [11.5, 22.8, 2, "59% H 1s, 36% Ta 5d"], [12.0, 19.2, 1, "56% H 1s"], [12.3, 20.1, 1, "52% H 1s"], [12.8, 23.1, 5, "94% Cl 3p"], [13.1, 22.7, 3, "83% Cl 3p"], [13.6, 26.8, 2, "84% Cl 3p"], [14.6, 24.4, 2, "78% Cl 3p"], [25.3, 15.9, 4, "90% Cl 3s"], [45.4, 46.6, 2, "98% Ta 5p", "DFT's"], [46.4, 46.2, 4, "98% Ta 5p", "DFT's"], [80.5, 36.5, 2, "98% Ta 5s", "DFT's"]], "BEB_cross_section_Å²": {"8 eV": 0.0178, "10 eV": 0.233, "12 eV": 0.482, "15 eV": 2.19, "20 eV": 5.51, "30 eV": 9.49, "50 eV": 12.3, "70 eV": 12.6, "100 eV": 12.0, "200 eV": 9.24, "500 eV": 5.29, "1000 eV": 3.18}, "its_peak": {"eV": 66, "Å²": 12.6}, "BEB_rate_coefficient_for_Maxwellian_electrons_m³_per_s": {"kT = 2 eV": 4.1e-16, "kT = 3 eV": 3.1e-15, "kT = 5 eV": 1.9e-14, "kT = 10 eV": 9.6e-14}, "agreement": "Its first level, at 7.82 eV, is 2% below ωB97M-V's vertical ionisation energy without its spin–orbit shift. Its peak is 13% above that on Hartree–Fock's levels, and its rate at kT = 3 eV is 33% above theirs."}, "in_ωB97M-V": {"dipole_moment_D": 0.99, "mean_polarisability_Å³": 10.8}, "atoms_in_ωB97X-D3(BJ)_Å": "Ta 0.000 0.000 0.000; H 0.249 -1.618 -0.614; H -1.724 0.064 0.281; Cl 0.324 1.344 -1.801; Cl 0.912 -0.047 2.079", "run_times": ["ωB97X-D3(BJ) relaxations of a neutral species, with its vibrations, and its single points in four functionals and with spin–orbit coupling, and its ions at that structure, its Hartree–Fock orbitals and its dipole in small fields, in PySCF (5 atoms): 580 s on 4 vCPUs (AMD EPYC).", "ωB97X-D3(BJ) single points of a neutral and its cation, with the neutral's Hartree–Fock orbitals and G0W0 levels, in PySCF (5 atoms): 48 s on 4 vCPUs (Intel Xeon)."]}